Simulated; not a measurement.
{"formula": "Zr3Au2Al", "space_group": "Fd-3m", "property": "plasma frequency and Fermi velocity", "method": {"name": "r²SCAN", "program": "The DFT code and BoltzTraP2 26.3.1", "known_error": "In our tests on 28 metals, its plasma frequencies missed the measured ones by 13% in the median and were mostly too high, most of all in the magnets Fe and FeSn, at 1.7 and 2.6 times the measured."}, "notes": ["BoltzTraP2 interpolated the bands from 2024 irreducible k-points. The sums over the Fermi surface are at 300 K, without spin–orbit coupling. The plasma frequency is Drude's, unscreened. All electrons are taken to have one mean free path λ, which isn't calculated. Correlations that make electrons heavier are left out."], "values": {"plasma_frequency_eV": 1.84, "rms_fermi_velocity_1e5_m_per_s": 1.96, "resistivity_times_mean_free_path_1e-16_ohm_m2": 30.5}, "structure": {"origin_choice": 2, "cell": {"a": 12.363}, "sites": [["Zr", "48f", 0.4271, 0.125, 0.125], ["Au", "32e", 0.2126, 0.2126, 0.2126], ["Al", "16c", 0, 0, 0]], "relaxed_in": "r²SCAN", "starting_structure": "a calculated one from the Materials Project"}, "ground_state": {"method": "r²SCAN", "program": "dft", "energy_above_hull_meV_per_atom": 70, "magnetic_order": "none"}, "notes_on_the_results": {"notes": ["On their own k-mesh, these sums have 0.67 states per eV and atom at the Fermi level."]}, "run_times": {"this_property": ["r²SCAN single point with band energies, 3 runs (24 atoms, 5×5×5 k-mesh): from 28 s (bands at 16 k-points) to 51 s (bands at 56 k-points) on 4 vCPUs (AMD EPYC), summing to 1.9 min.", "r²SCAN single point with band energies, 8 runs (24 atoms, 5×5×5 k-mesh): from 37 s (bands at 286 k-points) to 2.6 min (bands at 1,012 k-points) on 16 vCPUs, summing to 10 min.", "r²SCAN single point with band energies, 3 runs (24 atoms, 5×5×5 k-mesh): from 3 s (bands at 120 k-points) to 4 s (bands at 320 k-points) on one H100 GPU, summing to 12 s.", "BoltzTraP2, band interpolation and Boltzmann transport, 7 runs (24 atoms, 16 bands): from 3 s (16 irreducible k-points) to 77 s (2,024 irreducible k-points) on 4 vCPUs (AMD EPYC), summing to 2.0 min.", "Together these used 3.0 vCPU-hours and 12 s of an H100."]}}